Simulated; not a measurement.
{"formula": "Ba3Gd2P4S16", "space_group": "Pbcn", "property": "relaxed structure and ground state", "method": {"name": "PBE", "program": "dft", "in_general": "The crystal is relaxed with density functional theory in a plane-wave PAW code, using PBE, a GGA functional, with spin. DFT starts from a learned potential's guess (PET-MAD or PET-OMat) where that lies near the starting structure, and from the starting structure too where the guess goes far. A few collinear magnetic orders are tried wherever a moment survives, and the relaxation keeps the starting symmetry unless such an order lowers it. All this is at 0 K, for perfectly ordered crystals, without zero-point energy, spin–orbit coupling, a Hubbard U or long-range dispersion forces."}, "values": {"volume_Å3_per_atom": 26.1, "density_g_per_cm3": 3.47, "formation_energy_eV_per_atom": -1.198, "band_gap_eV": 1.5, "least_direct_gap_eV": 1.5, "magnetic_order": "antiferromagnetic", "net_spin_moment_μB_per_formula_unit": 0.0, "largest_atomic_spin_moment_μB": 6.9}, "structure": {"cell": {"a": 19.433, "b": 10.454, "c": 12.848}, "sites": [["Ba", "4c", 0, 0.1143, 0.25], ["Ba", "8d", 0.2269, 0.2091, 0.6029], ["Gd", "8d", 0.0734, 0.3732, 0.8874], ["P", "8d", 0.1031, 0.4958, 0.1402], ["P", "8d", 0.131, 0.0641, 0.9508], ["S", "8d", 0.0176, 0.3879, 0.1], ["S", "8d", 0.0321, 0.1202, 0.9141], ["S", "8d", 0.0691, 0.3203, 0.6691], ["S", "8d", 0.1473, 0.0696, 0.1105], ["S", "8d", 0.1494, 0.1129, 0.3924], ["S", "8d", 0.1524, 0.434, 0.2688], ["S", "8d", 0.1679, 0.4935, 0.5149], ["S", "8d", 0.1917, 0.2089, 0.8864]], "relaxed_in": "PBE", "starting_structure": "a measured one from the Crystallography Open Database", "before_relaxation": {"space_group": "Pbcn", "cell": {"a": 19.127, "b": 10.28, "c": 12.648}, "sites": [["Ba", "4c", 0, 0.1196, 0.25], ["Ba", "8d", 0.2279, 0.2108, 0.6111], ["Gd", "8d", 0.0737, 0.3714, 0.8871], ["P", "8d", 0.1032, 0.4957, 0.1396], ["P", "8d", 0.131, 0.0597, 0.9517], ["S", "8d", 0.0167, 0.3871, 0.1005], ["S", "8d", 0.032, 0.1165, 0.9139], ["S", "8d", 0.0699, 0.3188, 0.6674], ["S", "8d", 0.1464, 0.0685, 0.1126], ["S", "8d", 0.1505, 0.1185, 0.3946], ["S", "8d", 0.1529, 0.4325, 0.2688], ["S", "8d", 0.1688, 0.4931, 0.5148], ["S", "8d", 0.193, 0.205, 0.8859]]}}, "measured": ["The calculation began from the structure of COD 4000672 (Klawitter et al., Chemistry of Materials, 2005, doi:10.1021/cm051860n)."], "notes_on_the_results": {"notes": ["Relaxed Ba₃Gd₂P₄S₁₆: space group Pbcn, 100 atoms in the primitive cell, 26.10 Å³ per atom, 3.47 g/cm³", "Neighbours: Ba1 has 8 S at 3.29 to 3.47 Å [distorted BaS₈ cube]. Ba2 has 9 S at 3.25 to 3.71 Å. Gd has 8 S at 2.78 to 3.07 Å. P1 and P2 have 4 S at 2.02 to 2.09 Å. S1 and S3 have 1 P at 2.07 Å, 2 Gd at 2.86 to 3.07 Å and 1 Ba at 3.39 to 3.47 Å. S2 and S6 have 1 P at 2.02 to 2.06 Å, 1 Gd at 2.78 to 2.96 Å and 1 Ba at 3.29 to 3.50 Å. S4 has 1 P at 2.08 Å and 3 Ba (1 at 3.30, 1 at 3.37 and 1 at 3.41 Å). S5 has 1 P at 2.03 Å and 2 Ba at 3.25 and 3.43 Å. S7 and S8 have 1 P at 2.05 to 2.09 Å, 1 Gd at 2.83 to 2.87 Å and 2 Ba at 3.25 to 3.71 Å. The shortest Ba–P distance is 3.93 Å.", "Formation energy: −1.198 eV per atom, from bcc Ba (space group Im-3m), hcp Gd (space group P6_3/mmc, antiferromagnetic in PBE, unlike the real metal), black P (space group Cmce; measured enthalpies usually start from red P or else from white P, which lies higher) and orthorhombic S₈ (space group Fddd).", "Magnetism: undecided, since the lowest states are too close to rank with confidence. One has a net moment of 3.5 μB per formula unit, and the results here are for another, which is antiferromagnetic, with no net moment. Spins are parallel out to 4.54 Å, and opposed in all of the Gd–Gd pairs at 4.85 Å and in all at 6.95 Å. The spins form (010) layers 2.7 Å apart, two up and two down. The moments within atomic spheres, whose radii are about 0.4 of each atom's shortest bond and so grow with it, are Gd ±6.90 μB. A doubled cell would be over our limit of 160 atoms, so spins that are one cell apart were parallel in every start.", "This is the lowest state found from 25 collinear starts. On the structure relaxed from parallel spins, rougher runs with fewer k-points give the states these energies in meV per Gd, by the share of Gd–Gd pairs that are opposed: this order (none at 4.54 Å, all at 4.85 Å and all at 8.63 Å), −0.5; none at 4.54 Å, all at 4.85 Å and none at 8.63 Å, −0.5; half at 4.54 Å, all at 4.85 Å and half at 8.63 Å, −0.3; 1/4 at 4.54 Å, 3/4 at 4.85 Å and 3/4 at 8.63 Å, −0.3; all at 4.54 Å, all at 4.85 Å and all at 8.63 Å, −0.2; parallel, 0. With the full k-points, and relaxed only where that promised a gain, this state lies 0.5 meV per Gd below parallel spins. Relaxing this order promised next to no gain, so its structure is the one to which the parallel start relaxed. The list leaves out further states, from −0.3 up.", "Band gap (PBE): 1.50 eV, direct, at Γ. The conduction bands are as low at the zone-boundary point k = (0, 0.5, 0), to within 0.01 eV. Here k is in the reciprocal axes of the conventional cell."]}, "run_times": {"this_calculation": ["The learned potential PET-OMat, first guess at the structure, which DFT may not use (100 atoms): 11 s on 4 vCPUs (AMD EPYC).", "PBE single point, 29 runs (100 atoms, spin-polarised): from 27 s (4 k-points, light settings) to 5.0 min (18 k-points) on 16 vCPUs, summing to 47 min.", "PBE relaxation (100 atoms, 4 k-points, spin-polarised, 7 steps): 4.9 min on 16 vCPUs (Intel Xeon).", "PBE single point with band energies, 2 runs (100 atoms, 18 k-points, spin-polarised): 4.8 min (bands at 9 k-points) and 6.6 min (bands at 20 k-points) on 16 vCPUs.", "Together these used 17 vCPU-hours."]}}